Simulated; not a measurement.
{"formula": "Y3MgC4", "space_group": "Immm", "property": "electric field gradients and quadrupole couplings", "method": {"name": "r²SCAN", "program": "dft", "known_error": "In our tests on 74 crystals, 83 quadrupole couplings of various elements lay typically 10% from the measured ones, and within 25% four times in five, though small ones can be far off."}, "notes": ["The gradients are for atoms at rest. Vzz is the tensor's principal value of largest size. A coupling is the size of eQVzz/h, for the isotope's tabulated quadrupole moment Q (Stone, IAEA, INDC(NDS)-0833, 2021). A site's number counts its element's sites in the structure's order."], "caution": "Some of these results are doubtful; see the notes after them.", "values": {"sites": {"Y1": {"Vzz_1e21_V_per_m2": -2.8, "asymmetry": 0.86}, "Y2": {"Vzz_1e21_V_per_m2": -4.99, "asymmetry": 0.31}, "Mg": {"Vzz_1e21_V_per_m2": -1.23, "asymmetry": 0.47, "Vzz_axis": "along a", "isotope": "25Mg", "quadrupole_coupling_size_MHz": 5.9, "highest_NQR_line_MHz": 1.7}, "C": {"Vzz_1e21_V_per_m2": -2.02, "asymmetry": 0.38}}}, "structure": {"cell": {"a": 3.713, "b": 4.789, "c": 13.271}, "sites": [["Y", "2a", 0, 0, 0], ["Y", "4j", 0.5, 0, 0.3136], ["Mg", "2c", 0.5, 0.5, 0], ["C", "8l", 0, 0.352, 0.3697]], "relaxed_in": "r²SCAN", "starting_structure": "a calculated one from the Alexandria database"}, "ground_state": {"method": "r²SCAN", "program": "dft", "energy_above_hull_meV_per_atom": 75, "magnetic_order": "none"}, "notes_on_the_results": {"notes": ["At Y1, Y2 and C, a coarser mesh of k-points may change the gradient by up to a quarter, or by 0.04 × 10²¹ V/m² where it is small.", "Where the asymmetry is near 1, Vzz's sign and axis say little."]}, "run_times": {"this_property": ["r²SCAN single point with electric field gradients, 2 runs (8 atoms): 9 s (3,840 k-points) and 9 s (1,875 k-points) on 16 vCPUs (AMD EPYC)."]}}